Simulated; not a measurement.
{"formula": "Ca2NiAu", "space_group": "Amm2", "property": "orbital make-up of the electronic states", "method": {"name": "r²SCAN, with Löwdin's projections of the states", "program": "our DFT code", "known_error": "In our tests on 61 crystals, our DFT code and VASP agreed within 0.05 eV on a centre and 1 point on a share nine times in ten, but another choice of orbitals often changes a share by 10 to 60% of itself, and typically moves a centre by 0.1 eV, or by 0.3 for an early metal's d and 0.7 for a metal's p."}, "notes": ["Our DFT code projects the states on free atoms' orbitals, made orthogonal by Löwdin's method, and our own script averages over energy, so counts and shares are approximate.", "A shell's centre is the mean energy of the middle 80% of its filled states, over all its element's atoms, and its marks are the means around their 10% and 90% points. Its count includes its share of the bonds, so a formally empty shell has one too.", "Energies are from the Fermi level, and states are counted down to −12 eV. A shell may have gaps between its marks, so its centre is a mean and needn't be a level. Weight in a distant band can pull a mark far out, and the centre too.", "Densities of states are of both spins, and are converged to about 5%, except beside narrow peaks and in dips. Those at the Fermi level are averaged over about 0.1 eV, so beside a steep edge they take in its tail.", "The empty d shell of Ca is projected on for the shares, and not for the counts.", "The d shell of Ca is wide enough to take in part of the neighbours' states, so its weight at the Fermi level can be too high.", "These states are calculated without spin–orbit coupling, which would split Au 5d."], "caution": "Some of these results are doubtful; see the notes after them.", "structure": {"cell": {"a": 4.262, "b": 4.127, "c": 10.695}, "sites": [["Ca", "2a", 0, 0, 0], ["Ca", "2b", 0.5, 0, 0.2863], ["Ni", "2a", 0, 0, 0.7074], ["Au", "2b", 0.5, 0, 0.5771]], "relaxed_in": "r²SCAN", "starting_structure": "a calculated one from the Alexandria database"}, "values": {"filled_shells": {"Ni 3d": {"electrons_per_atom": 9.2, "centre_eV": -1.1, "lower_mark_eV": -1.8, "upper_mark_eV": -0.7}, "Au 5d": {"electrons_per_atom": 9.8, "centre_eV": -5.02, "lower_mark_eV": -5.3, "upper_mark_eV": -4.5}}, "states_at_the_fermi_level_per_eV_per_atom": 0.39, "mean_states_per_eV_per_atom_in_ranges_from_the_fermi_level": {"−1.5 to 0 eV": 1.75, "−0.3 to 0 eV": 0.47, "0 to 0.3 eV": 0.4, "0 to 1.5 eV": 0.63}, "shares_at_the_fermi_level_percent": {"Ca 3d": 29, "Ni 3d": 25, "Au 5d": 3, "the rest": 43}, "states_at_the_fermi_level_per_eV_per_atom_of_its_element": {"Ca 3d": 0.22, "Ni 3d": 0.39, "Au 5d": 0.041}}, "ground_state": {"method": "r²SCAN", "program": "our DFT code", "energy_above_hull_meV_per_atom": 74, "magnetic_order": "none"}, "notes_on_the_results": {"notes": ["Within 1.5 eV of the Fermi level the density of states, per eV and atom and averaged over about 0.1 eV, is highest (3.89) at −1.00 eV. It stays above half of that from −1.43 to −0.78 eV. Within 1.5 eV of the Fermi level it is lowest (0.37) at −0.45 eV.", "The rest of the states lies in shells that aren't named, such as most elements' outer s, or in no orbital, as between the atoms. At the Fermi level it is so large that the named shells are a poor description. Most metals' empty p shells aren't projected on, so their neighbours' counts and shares take in part of that weight."]}, "run_times": {"this_property": ["Our DFT code, r²SCAN single point with density of states, 2 runs (4 atoms, 648 k-points, 4,624-point k-mesh for the density of states): 27 to 28 s each on 16 vCPUs (AMD EPYC).", "Of these, the runs added for the analysis of the shells (methods run: r²SCAN) used 7.2 vCPU-minutes.", "Of these, the runs added for the analysis of the Fermi level (methods run: r²SCAN) used 7.5 vCPU-minutes.", "A calculation may also rest on runs that weren't added for it."]}}